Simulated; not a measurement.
{"formula": "Sr2NiSi2", "space_group": "C2/m", "property": "electric field gradients and quadrupole couplings", "method": {"name": "r²SCAN", "program": "our DFT code", "known_error": "In our tests on 74 crystals, 83 quadrupole couplings of various elements lay typically 10% from the measured ones, and within 25% four times in five, though small ones can be far off."}, "notes": ["The gradients are for atoms at rest. Vzz is the tensor's principal value of largest size. A coupling is the size of eQVzz/h, for the isotope's tabulated quadrupole moment Q (Stone, IAEA, INDC(NDS)-0833, 2021). A site's number counts its element's sites in the structure's order.", "The gradient at Ni is less sure than the known error says. In our repeats of gradients over 0.3 × 10²¹ V/m² that passed our other checks, our DFT code's and VASP's sizes differed by over a quarter at 17 of 48 sites of Ni and 12 of 44 of Ir, against 4% of all others."], "caution": "Some of these results are doubtful; see the notes after them.", "structure": {"cell": {"a": 11.781, "b": 4.192, "c": 10.67, "beta": 117.74}, "sites": [["Sr", "4i", -0.0066, 0, 0.3362], ["Sr", "4i", 0.1918, 0, 0.1104], ["Ni", "4i", 0.3013, 0, 0.6623], ["Si", "4i", 0.2893, 0, 0.4396], ["Si", "4i", 0.501, 0, 0.1153]], "relaxed_in": "r²SCAN", "starting_structure": "a guess, made by putting other elements into a structure that a learned potential had relaxed, and scaling its cell"}, "values": {"sites": {"Sr1": {"Vzz_1e21_V_per_m2": 4.64, "asymmetry": 0.71, "isotope": "87Sr", "quadrupole_coupling_size_MHz": 34.2, "highest_NQR_line_MHz": 5.47}, "Sr2": {"Vzz_1e21_V_per_m2": -1.72, "asymmetry": 0.46, "isotope": "87Sr", "quadrupole_coupling_size_MHz": 12.7, "highest_NQR_line_MHz": 2.08}, "Ni": {"Vzz_1e21_V_per_m2": -1.83, "asymmetry": 0.17, "Vzz_axis": "at 33° to its shortest bond (to Si)", "isotope": "61Ni", "quadrupole_coupling_size_MHz": 7.18, "highest_NQR_line_MHz": 3.61}, "Si1": {"Vzz_1e21_V_per_m2": -3.17, "asymmetry": 0.94}, "Si2": {"Vzz_1e21_V_per_m2": 1.68, "asymmetry": 0.5}}}, "ground_state": {"method": "r²SCAN", "program": "our DFT code", "energy_above_hull_meV_per_atom": 113, "magnetic_order": "none"}, "notes_on_the_results": {"notes": ["By Löwdin's projections, Ni's d orbitals hold 8.87 electrons, and dxy + dx²−y² − (dxz + dyz)/2 − dz² is +0.02, with z along the axis of Vzz. These counts move charge from anions to cations, so they compare only between sites with like neighbours, and to about 0.03 electron. A positive imbalance makes Vzz more positive, but uneven p orbitals, which aren't counted, often outweigh it.", "At Sr1, Sr2, Si1 and Si2, a coarser mesh of k-points may change the gradient by up to a quarter, or by 0.04 × 10²¹ V/m² where it is small.", "Where the asymmetry is near 1, Vzz's sign and axis say little.", "The remaining notes are on the crystal's structure and ground state.", "The crystal's relaxation moved far from the starting structure."]}, "run_times": {"this_property": ["Our DFT code, r²SCAN single point with electric field gradients, 2 runs (10 atoms): 22 s (900 k-points) and 51 s (1,680 k-points) on 16 vCPUs (Intel Xeon).", "Our DFT code, r²SCAN single point (10 atoms, 432 k-points): 9 s on 16 vCPUs (AMD EPYC).", "Together these used 22 vCPU-minutes."]}}